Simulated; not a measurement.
{"formula": "MoAlGe", "space_group": "P3_212", "property": "relaxed structure and formation energy", "method": {"name": "r²SCAN", "program": "dft", "known_error": "On alloys and other crystals with few anions or none in our tests, it missed measured formation enthalpies by 0.05 eV per atom and volumes by 1.5% on average. Its competing phases and elements may have used one too. Put on one zero, their energies agreed within 0.13 meV per atom in nine of ten, but about one magnetic run in fifty ended in another state."}, "notes": ["A learned potential took the relaxation's first steps, and DFT finished it. No distortion of lower symmetry was looked for, except any that an order of spins or orbitals brings, so the crystal may be unstable against one.", "The hull is built from a list of measured and predicted phases of these elements, in the same method. Most of those were relaxed by a learned potential and then loosely by DFT, which in a few left the potential's cell as it was.", "In our tests the cohesive energies of 22 transition metals missed by 0.4 eV per atom on average, and a compound carries its elements' errors in proportion.", "The states at the Fermi level are averaged over about 0.1 eV.", "The formation energy is relative to bcc Mo, fcc Al and diamond Ge.", "Our list of phases has no other structure of this formula, so none was compared.", "The relaxed crystal is itself among the listed phases, one from the Materials Project."], "structure": {"cell": {"a": 4.818, "c": 6.677}, "sites": [["Mo", "3a", 0.1637, 0.8363, "2/3"], ["Al", "3a", 0.5007, 0.4993, "2/3"], ["Ge", "3a", 0.8296, 0.1704, "2/3"]], "relaxed_in": "r²SCAN", "before_relaxation": {"source": "a calculated one from the Materials Project", "space_group": "P3_212", "cell": {"a": 4.817, "c": 6.671}, "sites": [["Mo", "3a", 0.1638, 0.8362, "2/3"], ["Al", "3a", 0.5008, 0.4992, "2/3"], ["Ge", "3a", 0.8295, 0.1705, "2/3"]]}}, "values": {"formation_energy_eV_per_atom": -0.265, "energy_above_hull_meV_per_atom": 0, "cohesive_energy_eV_per_atom": 4.63, "band_gap_eV": 0.0, "states_at_fermi_level_per_eV_per_atom": 0.65, "unenhanced_sommerfeld_coefficient_mJ_per_K2_per_mol_of_atoms": 1.53, "density_g_per_cm3": 7.26, "volume_Å3_per_atom": 14.92, "magnetic_order": "none", "dimensions_of_bonding": 3, "is_polar": false, "nearest_neighbours_Å": {"Al–Ge": 2.61, "Mo–Ge": 2.63}, "neighbours": {"Mo": "5 Ge (2 at 2.63, 2 at 2.78 and 1 at 2.79 Å), 5 Al (2 at 2.63, 2 at 2.77 and 1 at 2.81 Å) and 4 Mo (2 at 3.25 and 2 at 3.31 Å)", "Al": "5 Ge (2 at 2.61, 1 at 2.75 and 2 at 2.80 Å) and 5 Mo (2 at 2.63, 2 at 2.77 and 1 at 2.81 Å)", "Ge": "5 Al (2 at 2.61, 1 at 2.75 and 2 at 2.80 Å) and 5 Mo (2 at 2.63, 2 at 2.78 and 1 at 2.79 Å)"}, "shortest_distances_of_other_pairs_Å": {"Ge–Ge": 3.24, "Al–Al": 3.27}, "lowest_mixture_of_other_formulas": [{"formula": "Mo3Al2Ge4", "space_group": "C2", "share_of_atoms": 0.75, "formation_energy_eV_per_atom": -0.218, "structure_is_by_analogy": true}, {"formula": "Mo3Al8", "space_group": "C2/m", "share_of_atoms": 0.218, "formation_energy_eV_per_atom": -0.372, "structure_is_from": "the Materials Project"}, {"formula": "Mo3Al", "space_group": "Pm-3n", "share_of_atoms": 0.032, "formation_energy_eV_per_atom": -0.257, "structure_is_from": "the Materials Project"}], "energy_above_that_mixture_meV_per_atom": -12}, "notes_on_the_results": {"notes": ["No lower state came from starting with parallel or opposed spins."]}, "run_times": {"relaxation_and_ground_state": ["The learned potential PET-MAD, first guess at the structure, which DFT may not use (9 atoms): 10 s on 4 vCPUs (Intel Xeon).", "r²SCAN single point, 13 runs: from 8 s (9 atoms, 81 k-points, spin-polarised) to 1.7 min (18 atoms, 162 k-points, spin-polarised, light settings) on 4 vCPUs, summing to 5.6 min.", "r²SCAN relaxation (9 atoms, 294 k-points, 6 steps): 20 s on 4 vCPUs (Intel Xeon Platinum 8488C).", "r²SCAN single point with band energies (9 atoms, 384 k-points, bands at 185 k-points): 20 s on 4 vCPUs (AMD EPYC 9R45).", "Together these used 26 vCPU-minutes."]}}